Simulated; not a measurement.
{"material": "amorphous Cu₆₉Hf₃₁", "nominal_atomic_percent": {"Cu": 69.0, "Hf": 31.0}, "how_its_cells_were_made": "The learned potential PET-MAD-S 1.6 cooled 6 melts of about 100 atoms (starting temperature 1700 to 2000 K) at 14 to 16 K/ps, with its pressure corrected to DFT's, to 45% of their starting temperature, and then to 300 K in a few ps. VASP, in r²SCAN at one k-point, without spin, then relaxed each glass's atoms and volume at 0 K. So fast a quench leaves more disorder than a real glass has, and the composition may really crystallise or unmix.", "cell": "Number 6 of 6. One cell's values scatter about the glass's.", "atoms_in_the_cell": {"Cu": 70, "Hf": 31}, "structure": {"method": "A learned potential's quench, relaxed in r²SCAN by VASP.", "cubic_cell_side_angstrom": 11.406, "positions_angstrom": {"Cu": [[6.28, 3.86, 5.32], [1.49, 4.88, 9.13], [11.1, 9.21, 3.82], [6.8, 1.92, 7.22], [1.09, 0.33, 5.01], [1.72, 7.64, 4.08], [1.14, 9.84, 10.76], [9.8, 8.31, 5.78], [1.24, 2.37, 2.01], [5.77, 4.22, 0.93], [4.79, 0.7, 8.1], [3.08, 1.22, 3.39], [7.2, 8.16, 6.49], [1.12, 6.2, 0.13], [10.95, 6.68, 4.24], [3.05, 3.81, 2.57], [9.99, 0.02, 4.22], [10.55, 10.63, 6.36], [11.05, 9.71, 8.82], [7.7, 11.02, 0.33], [0.65, 3.13, 7.39], [8.5, 7.02, 10.82], [4.68, 3.02, 7.16], [10.64, 4.26, 5.51], [9.29, 4.11, 1.35], [11.25, 2.32, 9.57], [7.53, 1.19, 3.77], [6.61, 4.38, 7.69], [9.33, 5.13, 3.54], [8.66, 9.87, 7.55], [8.72, 9.4, 10.14], [5.23, 9.33, 5.18], [2.64, 5.49, 4.5], [7.79, 4.37, 10.82], [8.29, 5.59, 8.76], [3.06, 6.72, 8.2], [10.18, 6.61, 1.42], [8.42, 0.59, 6.15], [7.22, 8.09, 8.85], [0.78, 7.16, 9.23], [2.04, 9.04, 8.28], [10.75, 8.15, 10.94], [6.64, 6.96, 4.44], [2.83, 6.41, 2.06], [1.03, 9.29, 5.98], [5.53, 0.41, 11.07], [10.64, 1.72, 6.0], [6.38, 8.48, 2.57], [1.21, 3.52, 11.3], [10.65, 2.23, 0.68], [5.33, 2.42, 3.02], [3.16, 8.12, 6.09], [4.16, 4.76, 8.75], [3.96, 8.7, 1.81], [9.2, 0.39, 1.97], [8.82, 2.12, 10.36], [7.42, 3.76, 3.13], [4.23, 7.54, 3.91], [8.44, 2.99, 5.37], [2.85, 10.69, 1.14], [1.41, 0.97, 11.13], [6.42, 10.62, 6.85], [2.8, 1.64, 6.46], [9.84, 0.63, 8.28], [5.09, 6.76, 0.99], [8.83, 7.6, 3.6], [3.3, 10.61, 6.68], [10.68, 5.17, 7.91], [3.96, 3.36, 4.89], [2.66, 4.43, 6.8]], "Hf": [[9.17, 9.13, 1.52], [10.07, 2.52, 3.36], [3.18, 7.83, 10.61], [9.78, 7.59, 8.31], [7.75, 9.94, 4.5], [8.48, 5.82, 6.02], [7.27, 2.13, 1.11], [0.47, 11.33, 2.3], [10.32, 11.34, 10.86], [10.41, 5.01, 10.54], [3.43, 4.82, 11.32], [0.95, 6.56, 6.5], [4.83, 8.84, 8.08], [1.41, 3.0, 4.7], [9.08, 3.14, 7.95], [5.5, 11.0, 2.29], [1.1, 0.25, 7.91], [4.97, 6.05, 6.34], [0.54, 4.93, 2.45], [2.73, 2.49, 9.17], [2.89, 10.04, 4.03], [5.18, 0.88, 5.23], [5.95, 6.17, 9.97], [7.32, 0.13, 9.16], [1.1, 8.41, 1.63], [3.39, 10.88, 9.93], [3.78, 1.95, 0.82], [7.56, 6.14, 1.68], [5.79, 2.86, 9.77], [5.08, 5.17, 3.27], [6.01, 9.04, 11.12]]}}, "density": {"method": "The volume that VASP's r²SCAN gave after the learned potential's quench.", "known_error": "Against 31 measured amorphous metals it was 3% high on average, and its root-mean-square error in a change was 9%.", "g_per_cm3": 11.2}, "resistivity": {"method": "Calculated by the Kubo–Greenwood formula, in r²SCAN without spin, by our plane-wave PAW DFT code, at 500 eV on a shifted 3×3×3 mesh. The formula's delta function is broadened to a half-width of 0.1 eV at 1/e of its height. The conductivity is averaged over the axes. The structure is VASP's relaxed one, with no thermal motion, so the temperature enters only by the Fermi function. Spin–orbit coupling, localisation beyond the cell, and a real sample's impurities, voids and surfaces are left out.", "known_error": "It narrowly missed our bar on 93 measured amorphous metals with under 40% of Mn, Fe and Co. It was about 10% low on average, and the root-mean-square error of the logarithm was 26% (32% among films), against 53% for one constant. By a split made afterwards, the 71 that are based on transition metals give 21% against 28%, with 83% of clearly different pairs in the right order, where our bar is 85%. All ten that measure over 300 µΩ cm came out at 0.4 to 0.7 of that. Only one of the 93 held nitrogen, and none was a boride or phosphide of an early transition metal.", "at_300_k_microohm_cm": 157.0, "at_other_broadenings_microohm_cm": {"0.05 eV": 160.0, "0.2 eV": 157.0, "0.4 eV": 154.0}, "notes_on_the_results": {"cautions": ["Among the checked alloys that were calculated at 100 to 200 µΩ cm, one constant did as well as this method (22%), so a small difference from another such alloy may not be real."]}}, "density_of_states": {"method": "Our sums over the same levels, in r²SCAN without spin, by our plane-wave PAW DFT code, each broadened by exp(−x²/s²) with s = 0.15 eV, and counting both spins.", "known_error": "It wasn't checked against measurements. A measured Sommerfeld coefficient is larger than the bare one, by the electrons' coupling to vibrations and spins.", "at_the_fermi_level_per_ev_and_atom": 0.58}, "run_times": ["r²SCAN ground state and Kubo–Greenwood sums in our DFT code (101 atoms): 442 s on 16 vCPUs (AMD EPYC)."]}